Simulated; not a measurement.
{"formula": "Bi2Nb3S6", "space_group": "P6_3/mcm", "property": "band gap", "method": {"name": "HSE06, without phonons or spin–orbit coupling, but for the values that name the coupling", "program": "dft", "known_error": "In our tests HSE06 closed several narrow gaps, of up to 0.3 eV, and an optical one of 0.75 eV. A zero can also be false where the real crystal has a lower symmetry."}, "notes": ["The calculation keeps the crystal's symmetry, so it could miss a gap that needs orbitals or charges to order, or atoms to pair."], "values": {"band_gap_eV": 0.0, "band_gap_with_spin_orbit_eV": 0.0}, "structure": {"cell": {"a": 5.777, "c": 17.4}, "sites": [["Bi", "4d", "1/3", "2/3", 0], ["Nb", "6g", 0.3262, 0, 0.25], ["S", "4e", 0, 0, 0.1585], ["S", "8h", "1/3", "2/3", 0.1619]], "relaxed_in": "r²SCAN", "starting_structure": "a calculated one from the Materials Project"}, "ground_state": {"method": "r²SCAN", "program": "dft", "energy_above_hull_meV_per_atom": 0, "band_gap_eV": 0.0, "band_gap_with_spin_orbit_eV": 0.0, "magnetic_order": "none"}, "notes_on_the_results": {"notes": ["When HSE06 is made self-consistent with spin–orbit coupling, there is still no gap."]}, "run_times": {"this_property": ["HSE06 single point with band energies (22 atoms, 50 k-points, bands at 5 k-points): 2.5 min on 32 vCPUs (AMD EPYC).", "HSE06 single point (22 atoms, 50 k-points): 91 s on 32 vCPUs (AMD EPYC).", "r²SCAN+SOC single point with band energies (22 atoms, 72 k-points, with a search for the band edges over many further k-points): 30 s on 16 vCPUs (AMD EPYC).", "HSE06+SOC single point with band energies (22 atoms, 50 k-points, bands at 1 k-point): 74 min on 8 vCPUs (AMD EPYC).", "Together these used 12 vCPU-hours."]}}